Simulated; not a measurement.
{"formula": "Sr6CdZr(BO3)6", "space_group": "R-3", "property": "dielectric response", "method": {"name": "r²SCAN perturbation theory, at 0 K", "program": "dft", "known_error": "In our tests against measurements, in r²SCAN, electronic permittivities under 5, in transition metals' compounds, were typically 10% off (4 crystals), and static ones under 20 were 4% off (85, mostly measured at room temperature)."}, "notes": ["The indices and the reflectance, at normal incidence, hold well below the gap and above the vibrations, and the polarisability is by Clausius and Mossotti's relation. A single permittivity is a mean over directions, and the single index and the reflectance follow from the mean electronic permittivity. The principal indices are listed lowest first, and the birefringence is their spread.", "Tensors have x along a and y in the plane of a and b, and a Born tensor is that of the atom at its site's listed position, with a row for each direction of the field. An element's sites are numbered in the structure's order.", "The listed frequencies are harmonic, at Γ and transverse, with each degenerate set given once. Stability away from Γ wasn't calculated.", "The remaining notes are on the crystal's structure and ground state.", "The gap in r²SCAN is typically 20 to 30% too narrow, by our tests."], "structure": {"cell": {"a": 12.232, "c": 9.343}, "sites": [["Sr", "18f", 0.0346, 0.4669, 0.3131], ["Cd", "3a", 0, 0, 0], ["Zr", "3b", 0, 0, 0.5], ["B", "18f", 0.0602, 0.1954, 0.2358], ["O", "18f", 0.0087, 0.265, 0.188], ["O", "18f", 0.0315, 0.8667, 0.1527], ["O", "18f", 0.0456, 0.1605, 0.381]], "relaxed_in": "r²SCAN", "starting_structure": "a calculated one from the Materials Cloud three-dimensional crystals database, as copied in the data set Massive Atomic Diversity"}, "values": {"static_permittivity": 12.1, "electronic_permittivity": 3.14, "ionic_permittivity": 9.0, "refractive_index": 1.77, "principal_refractive_indices": [1.759, 1.759, 1.801], "birefringence": 0.042, "reflectance_below_the_gap": 0.078, "electronic_polarisability_Å3_per_formula_unit": 40.2, "static_permittivity_tensor": [[12.2, 0, 0], [0, 12.2, 0], [0, 0, 12.1]], "electronic_permittivity_tensor": [[3.09, 0, 0], [0, 3.09, 0], [0, 0, 3.25]], "born_charges_e": [{"site": "Sr", "mean": 2.5, "tensor": [[2.59, 0.26, 0.11], [0.21, 2.53, 0.05], [0.15, -0.07, 2.39]]}, {"site": "Cd", "mean": 2.37, "tensor": [[2.18, -0.09, 0], [0.09, 2.18, 0], [0, 0, 2.76]]}, {"site": "Zr", "mean": 5.07, "tensor": [[4.99, 0.01, 0], [-0.01, 4.99, 0], [0, 0, 5.23]]}, {"site": "B", "mean": 2.13, "tensor": [[2.21, -0.82, -0.1], [-0.93, 1.41, -0.77], [-0.31, -0.53, 2.78]]}, {"site": "O1", "mean": -1.9, "tensor": [[-2.15, 0.42, -0.25], [0.6, -1.85, 0.34], [-0.26, 0.26, -1.72]]}, {"site": "O2", "mean": -1.87, "tensor": [[-1.89, -0.14, -0.14], [-0.2, -1.71, -0.22], [-0.31, -0.27, -2.0]]}, {"site": "O3", "mean": -2.11, "tensor": [[-1.49, 0.27, -0.19], [0.28, -2.04, 0.86], [-0.22, 1.06, -2.79]]}], "infrared_active_frequencies_cm-1": [81, 86, 101, 105, 135, 140, 145, 158, 172, 198, 207, 213, 227, 239, 253, 259, 302, 329, 349, 359, 570, 572, 616, 629, 732, 739, 926, 933, 1158, 1197, 1312, 1340], "permittivity_that_each_adds": [0.4, 1.1, 0.16, 0.38, 1.19, 0.59, 0.04, 0.14, 1.35, 0.27, 0.86, 0.2, 0.24, 0.24, 0.04, 0.27, 0.04, 0.02, 0.49, 0.36, 0.01, 0.03, 0.0, 0.02, 0.09, 0.0, 0.03, 0.01, 0.23, 0.04, 0.17, 0.0], "other_optical_frequencies_cm-1": [90, 97, 97, 128, 136, 148, 151, 174, 178, 196, 232, 237, 254, 260, 282, 331, 367, 375, 571, 575, 624, 636, 750, 754, 937, 959, 1163, 1277, 1324, 1329], "highest_polar_longitudinal_frequency_cm-1": 1373}, "ground_state": {"method": "r²SCAN", "program": "dft", "energy_above_hull_meV_per_atom": 0, "magnetic_order": "none"}, "notes_on_the_results": {"notes": ["Of the 9.00 that the ions add to the mean permittivity, 1.35 comes from the vibration at 172 cm⁻¹ (kinetic energy 71% O and 11% Sr), 1.19 from that at 135 cm⁻¹ (39% Sr, 24% O, 18% Zr and 16% Cd) and 1.10 from that at 86 cm⁻¹ (79% Sr). The lowest vibration that adds 0.1 or more is at 81 cm⁻¹ (76% Sr and 14% O), and adds 0.40. The polar vibrations' mean frequency, weighted by what each adds and taken over inverse squares, is 139 cm⁻¹.", "The lowest optical vibration's kinetic energy is 76% Sr and 14% O, and the highest one's 73% B and 27% O.", "The structure's symmetry forbids piezoelectricity."]}, "run_times": {"this_property": ["r²SCAN DFPT Γ-point phonons, permittivity and Born charges with their ground state (32 atoms, 3×3×3 k-mesh, further k-points of its own for the field's response): 44 s on 16 vCPUs (AMD EPYC)."]}}